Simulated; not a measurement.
{"title": "H• breaking the Si–N back bond of (*N)₂SiF₂, from the Si side, on β-Si₃N₄(0001) with 6.0 NH₂ and 6.0 NH per nm² (after 1 HF)", "sort": "a radical's attack on a back bond", "process": "chemical etching, by neutral molecules or atoms in a vacuum, with no ions, light or solvent", "equation": "(*N)₂SiF₂ + H(g) → (*N)SiHF₂ + *N•", "notation": "A star marks an atom that is bound to the rest of the solid, a dot a dangling bond, and (g) one molecule or atom in the gas.", "surface": "β-Si₃N₄(0001) with 6.0 NH₂ and 6.0 NH per nm². On the reacting Si atom, F took the place of NH₂. The surface had already been through (*N)₂(*NH)SiF + HF(g) → (*N)₂SiF₂···*NH₂. Each earlier step gave the lowest such product that a search found, whatever its barrier. The reacting atom also has a dative bond to *NH₂, which the step's equation leaves out.", "molecules": ["H, hydrogen atom"], "series": [{"series": "A radical breaks one of a surface atom's bonds (the etchant: H; the surface: β-Si₃N₄(0001) with 6.0 NH₂ and 6.0 NH per nm²; the site: 1; the bond: to *N (a back bond); the atom's end groups: F₂; the atom's bonds to the solid: 2; the earlier steps: 1 × HF)", "what_changes": "the atom that the radical attacks", "here": "the reacting one"}, {"series": "A radical breaks one of a surface atom's bonds (the etchant: H; the atom's end groups: F₂; the atom's bonds to the solid: 2; the atom that the radical attacks: the reacting one; the earlier steps: 1 × HF; the kind of bond: one to the solid)", "what_changes": "the surface and its site", "here": "β-Si₃N₄(0001) with 6.0 NH₂ and 6.0 NH per nm²; site 1; (*N)₂SiF₂; bond to *N (a back bond)"}, {"series": "A radical breaks one of a surface atom's bonds (the etchant: H; the surface: β-Si₃N₄(0001) with 6.0 NH₂ and 6.0 NH per nm²; the site: 1; the atom's end groups at first: F; the atom that the radical attacks: the reacting one; the kind of bond: one to the solid; the earlier steps' gas: HF)", "what_changes": "the number of earlier steps on that atom", "here": "1, (*N)₂SiF₂, bond to *N (a back bond)"}], "method": {"slab": "The slab was cut from the bulk crystal, with five atomic planes. Its lowest layers are held at the bulk's places, and their cut bonds are capped with H. Its top was annealed with the learned potential PET-MAD-S 1.6, and r²SCAN+rVV10 then chose among several forms. For this record DFT relaxed all but the 60 held atoms of the slab's 159 (Si₄₅N₆₈H₄₄F₂), in a periodic cell of 13.16 by 13.16 Å at 120° (1.50 nm²) that is 22.5 Å high.", "dft": "Plane-wave PAW DFT, with a cutoff of 570 eV (around which the plane waves fade out), the Γ point alone, Gaussian smearing of 0.01 eV and a dipole correction. Each gas is one molecule in a box, at the same cutoff. Structures were converged on r²SCAN+rVV10's own forces, to 0.03 eV/Å unless a doubt says otherwise, by our optimiser, in which a learned potential only chooses the next point. Each energy is then a single point with a search for lower electronic states, magnetic ones included. The values in HSE06-D3(BJ), rev-vdW-DF2 and RPBE are such single points on r²SCAN+rVV10's structures, and not those methods' own minima or saddles. RPBE has no dispersion term, so can put a state that dispersion binds, as it does a large adsorbed molecule, far too high.", "search": "Paths were searched with the potential PET-MAD (PET-MAD-S 1.6, learned from r²SCAN without spin), with D3(BJ) added. From 2 choices of reacting atoms it relaxed 154 poses with the bonds half made, tried to climb from 5 of them to saddles, and drove the bonds from 42 other starts, and found 12 paths, repeats included. 3 of the lowest paths were then tried in DFT. The record gives one that runs downhill from the gas if there is one, and otherwise the lowest, preferring those without side reactions. Each saddle has a negative curvature in DFT, and was followed down on both sides. A lower path, or another reaction altogether, may exist. Any barrier between the gas and the path's start wasn't searched for in DFT. Beside those counts, a second search from 23 new starts, with another learned potential, offered DFT two further paths. The path that is given came from it. Paths that begin after some other reaction were refused. That was so for 1 of the first search's tries, so another reaction may come first. The lowest product was also sought by a second search, from new starts. Products with no other broken bond were also sought from every side of the bond. In a further try DFT led the etchant to the bond along 4 open lines, which PET-MAD had helped to choose. On a line, one of the etchant's atoms was held near points 0.2 Å apart while the rest relaxed roughly, and was then let go. Saddles were sought freely from the humps of any line that ended as asked. Of 4 starts, none gave the step's new bonds with no other change, and none took the etchant to another atom or bond.", "zero_point_terms": "They are harmonic, from the vibrations of 11 atoms at and around the reacting bonds, with all the others held.", "warnings": "The optimiser's points go through the program's interface for dynamics, which can warn of a trajectory's energy whenever the search jumps to an unrelated structure. A real change of electronic state at a given structure shows against its single point, and is then listed as a doubt."}, "known_errors": ["For five abstractions of H from silanes and germane by H or Br atoms in the gas, whose measured activation energies are 0.03 to 0.22 eV, r²SCAN+rVV10 and HSE06-D3(BJ) gave no barrier, and CCSD(T) on r²SCAN+rVV10's paths was 67% too low, so all missed our mark. The highest step of one atom's removal didn't predict the measured activation energies of eight whole etches of Si and SiO₂, and missed our mark. Three of those, all by halogens or their atoms, had a stage for which no path to a stable product was found, and the other five were off by 0.8 eV on average (about 80%).", "In a random 44 steps with a whole barrier, a harder search from another seed moved that by a mean 0.04 eV (3%), and lowered no highest saddle by over 0.05 eV, but in two it found only a barrier 0.3 or 0.5 eV (5 or 48%) higher. Of eight with a partial or stray path, it lowered one by 1.05 eV (75% of those barriers' mean). Of 11 with no barrier, it gave a saddle in one. ", "Energies are electronic ones, extrapolated to no smearing, with no zero-point, thermal or entropy terms and no spin–orbit coupling. They hold for this slab and coverage, and the slab's size wasn't varied for this case.", "A surface that earlier steps prepared may not be in its lowest form. ", "A radical's barrier depends on the side from which it comes, and even a harder search can miss the best side. "], "doubts": ["Semilocal DFT spreads an unpaired electron too widely, which usually lowers a radical's barriers, and can remove them.", "The crystal's own narrow channels run straight through the slab, to its held back.", "Some of these results are doubtful; see the notes after them."], "reacting_bonds": {"mechanism_searched": "The radical binds to the reacting Si atom, and the bond parts. An attack on the bond's other atom is another step.", "site_and_mechanism": "directly", "bonds_to_form": ["Si85–H160"], "bonds_to_break": ["Si85–N79"]}, "outcome": "One saddle was found on the path.", "values": [{"quantity": "barrier", "definition": "The energy of the saddle less that of the path's start.", "eV": {"r²SCAN+rVV10": 0.44, "HSE06-D3(BJ)": 0.59, "rev-vdW-DF2": 0.27, "RPBE": 0.16}, "agreement": "The slab's 3 methods with dispersion span 0.32 eV, or 73% of r²SCAN+rVV10's value.", "zero_point_term_to_add_eV": {"r²SCAN+rVV10": 0.04}}, {"quantity": "saddle's energy from the gas", "definition": "The energy of the saddle less that of the reactants apart. It's negative where the saddle lies below the gas's level.", "eV": {"r²SCAN+rVV10": 0.28, "HSE06-D3(BJ)": 0.58, "rev-vdW-DF2": 0.03, "RPBE": 0.26}, "agreement": "The slab's 3 methods with dispersion agree on the sign, and span 0.55 eV, or 196% of r²SCAN+rVV10's value. RPBE, without dispersion, has the same sign as r²SCAN+rVV10.", "zero_point_term_to_add_eV": {"r²SCAN+rVV10": 0.17}}, {"quantity": "reverse barrier", "definition": "The energy of the saddle less that of the path's end.", "eV": {"r²SCAN+rVV10": 0.03, "HSE06-D3(BJ)": 0.07, "rev-vdW-DF2": 0.02, "RPBE": 0.12}, "agreement": "The slab's 3 methods with dispersion span 0.05 eV.", "zero_point_term_to_add_eV": {"r²SCAN+rVV10": -0.04}}, {"quantity": "largest rise", "definition": "Each method's own largest rise from one state to a later one, between the reactants and the products, among the states that it calculated. In r²SCAN+rVV10 it's from the path's start to the saddle.", "eV": {"r²SCAN+rVV10": 0.44, "HSE06-D3(BJ)": 0.59, "rev-vdW-DF2": 0.27, "RPBE": 0.26}, "agreement": "The slab's 3 methods with dispersion span 0.32 eV, or 73% of r²SCAN+rVV10's value.", "zero_point_term_to_add_eV": {"r²SCAN+rVV10": 0.04}}, {"quantity": "adsorption energy", "definition": "The energy of the path's start less that of the reactants apart. It's negative where the gas binds, before it reacts. Only places near the reacting sites were searched.", "eV": {"r²SCAN+rVV10": -0.16, "HSE06-D3(BJ)": -0.01, "rev-vdW-DF2": -0.24, "RPBE": 0.1}, "agreement": "The slab's 3 methods with dispersion agree on the sign, and span 0.23 eV, or 144% of r²SCAN+rVV10's value. RPBE, without dispersion, has the opposite sign to r²SCAN+rVV10.", "zero_point_term_to_add_eV": {"r²SCAN+rVV10": 0.13}}, {"quantity": "reaction energy", "definition": "The energy of the path's end less that of the reactants apart. It's negative where the step releases energy. The product is the minimum in which this path ends, and may not be the lowest.", "eV": {"r²SCAN+rVV10": 0.25, "HSE06-D3(BJ)": 0.51, "rev-vdW-DF2": 0.01, "RPBE": 0.14}, "agreement": "The slab's 3 methods with dispersion agree on the sign, and span 0.50 eV, or 200% of r²SCAN+rVV10's value. RPBE, without dispersion, has the same sign as r²SCAN+rVV10.", "zero_point_term_to_add_eV": {"r²SCAN+rVV10": 0.2}}, {"quantity": "reaction energy to the lowest product found", "definition": "The same equation's energy, to the lowest product found, which was built from another form of it by exchanging the places of unlike groups on one or two atoms, and relaxed by DFT. No path to that product was calculated. This case's series take this value. Its route or site: directly. In it N79 is bonded to Si43 and Si67; Si85 is bonded to H160, F157, F158 and N94; H160 is bonded to Si85. The lowest product also has Si85–N99 parted, which its energy includes.", "eV": {"r²SCAN+rVV10": 0.04, "HSE06-D3(BJ)": 0.3, "rev-vdW-DF2": -0.15, "RPBE": -0.39}, "agreement": "The slab's 3 methods with dispersion disagree on the sign, and span 0.45 eV. RPBE, without dispersion, has the opposite sign to r²SCAN+rVV10."}], "rate_constants": {"about": "log₁₀ of rates in s⁻¹ over one saddle at one site, by harmonic transition-state theory. Each takes its method's energies, and r²SCAN+rVV10's quantum vibrations of the atoms that the zero-point terms cover, with those under 50 cm⁻¹ raised to that. The spread is that of the methods with dispersion. It isn't the whole error, since tunnelling, other paths, anharmonic motion and the other atoms' entropy are left out. None is given where a barrier is too low for the theory, or from a molecule that the method binds by under 3kT. They haven't been checked against measurements, and aren't rates of growth or etching.", "tables": [{"of": "From the gas over the saddle. It's for a free site and an ideal gas at 1 Torr, and holds while adsorbed molecules mostly desorb again. None is given where they would mostly fill the site.", "rates": [{"celsius": 25, "log10_per_second": {"r²SCAN+rVV10": -2.4, "HSE06-D3(BJ)": -7.4, "rev-vdW-DF2": 1.8, "RPBE": -2.0}, "spread_in_decades": 9.2}, {"celsius": 250, "log10_per_second": {"r²SCAN+rVV10": 0.6, "HSE06-D3(BJ)": -2.2, "rev-vdW-DF2": 3.0, "RPBE": 0.8}, "spread_in_decades": 5.2}, {"celsius": 600, "log10_per_second": {"r²SCAN+rVV10": 2.2, "HSE06-D3(BJ)": 0.5, "rev-vdW-DF2": 3.6, "RPBE": 2.3}, "spread_in_decades": 3.1}]}, {"of": "From the path's start over the saddle. The molecule can desorb instead, so this doesn't rank gases by how readily they react.", "rates": [{"celsius": 25, "log10_per_second": {"r²SCAN+rVV10": null, "HSE06-D3(BJ)": null, "rev-vdW-DF2": 7.5, "RPBE": null}}]}, {"of": "Backwards from the path's end over the saddle.", "rates": [{"celsius": 25, "log10_per_second": {"r²SCAN+rVV10": null, "HSE06-D3(BJ)": 11.8, "rev-vdW-DF2": null, "RPBE": 10.9}}, {"celsius": 250, "log10_per_second": {"r²SCAN+rVV10": null, "HSE06-D3(BJ)": 12.1, "rev-vdW-DF2": null, "RPBE": 11.6}}, {"celsius": 600, "log10_per_second": {"r²SCAN+rVV10": null, "HSE06-D3(BJ)": 12.3, "rev-vdW-DF2": null, "RPBE": 12.0}}]}]}, "states": {"about": "All of these are r²SCAN+rVV10's, unless a key names another method. An atom's number is its place in the cell, and a bonded neighbour is any atom within about 1.3 times the sum of the covalent radii, which at a saddle can be a mere contact. Energies count from the surface before the step, with any arriving gas far away. An imaginary wavenumber is from DFT's curvature along a direction that the optimiser's model gave, so its size is a lower limit. Stiff vibrations are the harmonic ones above 1300 cm⁻¹, of the atoms around the reacting bonds alone. Atoms' moments are Hirshfeld's. A slab's gap and edges are those of the whole thin slab at its k-points, surface states and underside included, so they aren't the material's own. The dipole is the whole cell's, and is positive where its positive end is on top.", "in_order": [{"state": "the surface before the step", "is": "a minimum", "lengths_Å": {"Si85–N79": 1.83}, "stiff_vibrations_per_cm": [1309, 1626, 2920, 3137], "bonded_neighbours_Å": {"N79": "Si67 1.73, Si43 1.73, Si85 1.83", "Si85": "F157 1.67, F158 1.70, N94 1.73, N79 1.83, N99 1.89"}, "bader_charges_e": {"N79": -2.38, "Si85": 3.28}, "gap_eV": {"r²SCAN+rVV10": 3.89, "HSE06-D3(BJ)": 4.43}, "band_edges_from_the_vacuum_eV": {"r²SCAN+rVV10": {"highest_filled": -4.59, "lowest_empty": -0.7}, "HSE06-D3(BJ)": {"highest_filled": -5.19, "lowest_empty": -0.77}}, "dipole_e_Å": 0.47}, {"state": "the arriving gas", "is": "an atom of H", "bonded_neighbours_Å": {"H160": "none"}, "bader_charges_e": {"H160": 0.0}, "moments_muB": {"molecule": 1.0, "H160": 1.0}}, {"state": "the path's start", "is": "a minimum", "energy_eV": -0.16, "lengths_Å": {"Si85–H160": 1.99, "Si85–N79": 1.87}, "stiff_vibrations_per_cm": [1634, 3011, 3120], "bonded_neighbours_Å": {"N79": "Si67 1.71, Si43 1.73, Si85 1.87", "Si85": "F157 1.68, F158 1.70, N94 1.77, N79 1.87, N99 1.89", "H160": "none"}, "bader_charges_e": {"N79": -2.36, "Si85": 3.22, "H160": -0.12}, "moments_muB": {"cell": 1.0, "H160": 0.41, "N103": 0.2, "Si85": 0.12}, "gap_eV": {"r²SCAN+rVV10": 2.3, "HSE06-D3(BJ)": 3.06}, "dipole_e_Å": 0.45}, {"state": "the saddle", "is": "a saddle", "energy_eV": 0.28, "lengths_Å": {"Si85–H160": 1.53, "Si85–N79": 2.14}, "angles_deg": {"N79–Si85–H160": 79}, "imaginary_wavenumber_per_cm": 209, "stiff_vibrations_per_cm": [1650, 1856, 3058, 3193], "bonded_neighbours_Å": {"N79": "Si43 1.76, Si67 1.77, Si85 2.14", "Si85": "H160 1.53, F158 1.69, F157 1.70, N94 1.82, N99 1.92, N79 2.14", "H160": "Si85 1.53"}, "bader_charges_e": {"N79": -1.87, "Si85": 3.21, "H160": -0.65}, "moments_muB": {"cell": 1.0, "N79": 0.53}, "gap_eV": {"r²SCAN+rVV10": 0.41, "HSE06-D3(BJ)": 1.25}, "dipole_e_Å": 0.15}, {"state": "the path's end", "is": "a minimum", "energy_eV": 0.25, "lengths_Å": {"Si85–H160": 1.49, "Si85–N79": 2.43}, "stiff_vibrations_per_cm": [1650, 2101, 3026, 3211], "bonded_neighbours_Å": {"N79": "Si43 1.74, Si67 1.75", "Si85": "H160 1.49, F158 1.66, F157 1.69, N94 1.81, N99 1.94", "H160": "Si85 1.49"}, "bader_charges_e": {"N79": -1.78, "Si85": 3.19, "H160": -0.72}, "moments_muB": {"cell": 1.0, "N79": 0.61}, "gap_eV": {"r²SCAN+rVV10": 0.62, "HSE06-D3(BJ)": 1.52}, "dipole_e_Å": 0.15}]}, "structures": {"about": "Positions in Å of the reacting groups and the atoms that hold them, with the vacuum along +z. The minima and saddles are r²SCAN+rVV10's. The slab is periodic in its plane, so two bonded atoms may be printed a cell apart.", "the path's start": "Si43 1.52 2.20 10.15; Si67 2.66 -0.15 11.56; N79 1.92 1.39 11.62; Si85 1.57 2.07 13.32; N94 2.20 3.72 13.16; N99 -0.24 2.47 12.95; F157 2.84 1.21 14.01; F158 0.99 2.17 14.92; H160 0.87 0.21 13.41", "the saddle": "Si43 1.51 2.21 10.12; Si67 2.71 -0.21 11.58; N79 1.96 1.39 11.62; Si85 1.40 2.07 13.57; N94 2.13 3.69 13.20; N99 -0.35 2.63 13.02; F157 2.76 1.31 14.22; F158 0.88 2.43 15.13; H160 0.72 0.70 13.52", "the path's end": "Si43 1.52 2.21 10.12; Si67 2.71 -0.21 11.57; N79 1.96 1.37 11.58; Si85 1.35 2.15 13.80; N94 2.10 3.70 13.25; N99 -0.37 2.64 13.08; F157 2.76 1.47 14.44; F158 0.81 2.62 15.30; H160 0.76 0.77 13.79"}, "notes_on_the_results": {"doubts": ["Another proposed path, which might be lower, came to nothing in DFT. The etchant had already reacted where the path began."]}, "run_times": ["r²SCAN+rVV10 relaxation, with the learned potential PET-MAD choosing the steps, 15 runs (157 to 160 atoms): 32 to 669 s each on 16 vCPUs (AMD EPYC, AMD EPYC 9755, Intel Xeon, Intel Xeon 6975P-C).", "r²SCAN+rVV10 single point, with a search for lower electronic states, 18 runs (157 to 160 atoms): 46 to 341 s each on 16 vCPUs (AMD EPYC, Intel Xeon, Intel Xeon 6975P-C).", "search for the lowest product with the learned potential PET-MAD and D3(BJ), 4 runs (159 to 160 atoms): 512 to 814 s each on 16 vCPUs (AMD EPYC).", "r²SCAN+rVV10 relaxation of a molecule in the DFT code, with the learned potential PET-MAD choosing the steps, 2 runs (1 to 2 atoms): 11 to 28 s each on 8 vCPUs (AMD EPYC).", "r²SCAN+rVV10 single point of a molecule in the DFT code, with a search for lower electronic states, 2 runs (1 to 2 atoms): 17 to 33 s each on 8 vCPUs (AMD EPYC).", "relaxations with the learned potential PET-MAD and D3(BJ) (159 atoms): 1,196 s on 8 vCPUs (AMD EPYC).", "search for the step's paths with the learned potential PET-MAD and D3(BJ) (160 atoms): 15,789 s on 16 vCPUs (AMD EPYC).", "starts for a second search with the learned potential PET-MAD and D3(BJ) (160 atoms): 356 s on 8 vCPUs (Intel Xeon).", "searches for saddles and their ends with a learned potential, and not DFT (160 atoms): 50 s on one shared H100.", "single points on a second search's paths with the learned potential PET-MAD and D3(BJ) (160 atoms): 116 s on 4 vCPUs (Intel Xeon).", "r²SCAN+rVV10 search for saddles and their ends in the DFT code, with the learned potential PET-MAD choosing the steps (160 atoms): 5,363 s on 16 vCPUs (Intel Xeon 6975P-C).", "first guesses at the step's saddles with the learned potential PET-MAD and D3(BJ) (160 atoms): 408 s on 16 vCPUs (AMD EPYC).", "relaxations with a learned potential, and not DFT (160 atoms): 49 s on one shared H100.", "checks of the proposed structures with the learned potential PET-MAD and D3(BJ) (160 atoms): 37 s on 8 vCPUs (AMD EPYC).", "rev-vdW-DF2 single point, with a search for lower electronic states, 2 runs (159 to 160 atoms): 78 to 81 s each on 16 vCPUs (Intel Xeon, Intel Xeon 6975P-C).", "RPBE single point, with a search for lower electronic states, 2 runs (159 to 160 atoms): 51 to 100 s each on 16 vCPUs (Intel Xeon, Intel Xeon 6975P-C).", "HSE06-D3(BJ) single point, with a search for lower electronic states (160 atoms): 16 s on one H100.", "rev-vdW-DF2 single point of a molecule in the DFT code, with a search for lower electronic states (1 atoms): 14 s on 8 vCPUs (AMD EPYC).", "RPBE single point of a molecule in the DFT code, with a search for lower electronic states (1 atoms): 9 s on 8 vCPUs (AMD EPYC).", "HSE06-D3(BJ) single point of a molecule in the DFT code, with a search for lower electronic states (1 atoms): 10 s on 8 vCPUs (AMD EPYC).", "HSE06-D3(BJ) single point, with a search for lower electronic states (159 atoms): 517 s on 16 vCPUs (Intel Xeon).", "rev-vdW-DF2 single points on 3 structures in the DFT code, with a search for lower electronic states (160 atoms): 151 s on 16 vCPUs (AMD EPYC).", "RPBE single points on 3 structures in the DFT code, with a search for lower electronic states (160 atoms): 90 s on 16 vCPUs (AMD EPYC).", "HSE06-D3(BJ) single points on 3 structures in the DFT code, with a search for lower electronic states (160 atoms): 1,867 s on 16 vCPUs (Intel Xeon).", "r²SCAN+rVV10 force constants by finite differences in the DFT code, 4 runs (159 to 160 atoms): 472 to 2,822 s each on 16 vCPUs (AMD EPYC, Intel Xeon, Intel Xeon 6975P-C).", "r²SCAN+rVV10 force constants by finite differences in the DFT code (1 atoms): 32 s on 8 vCPUs (AMD EPYC).", "search for open lines to the bond with the learned potential PET-MAD and D3(BJ) (160 atoms): 621 s on 16 vCPUs (AMD EPYC).", "r²SCAN+rVV10 search for a direct attack in the DFT code, with the learned potential PET-MAD choosing the steps, 4 runs (160 atoms): 985 to 2,131 s each on 16 vCPUs (Intel Xeon).", "search for an intact product with the learned potential PET-MAD and D3(BJ) (160 atoms): 856 s on 16 vCPUs (Intel Xeon)."]}